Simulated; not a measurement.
{"formula": "Na3NpSb2Se6", "space_group": "C2/m", "property": "refractive index and optical absorption", "method": {"name": "r²SCAN+rVV10 by independent particles, moved to HSE06's gap, without excitons, local fields, phonons or spin–orbit coupling", "program": "dft", "known_error": "We have no test on magnets, and in our tests on 54 other crystals with direct gaps over 1.2 eV, it missed the refractive index measured below the gap by 3% on average."}, "notes": ["In a magnet one shift for all transitions is crude, and those within an ion's own shell, which colour many such crystals, are missing. With Np, spin–orbit coupling could lower the edge by anything from almost nothing to about 1.2 eV, and no value from this spectrum is corrected for that. If p, d or f levels of Np and Sb form a band edge, spin–orbit coupling mixes them, which can brighten a weak or forbidden transition, though not one that parity forbids, and can shrink the spread between polarisations. r²SCAN+rVV10 misplaces the f levels of Np, so the transitions from or to them are unreliable.", "Spin–orbit coupling, which is left out, splits a partly filled f shell, and may change the gap and this spectrum markedly.", "The onsets share the error of HSE06's gap. We have no test on such magnets, and in our tests on four magnetic dioxides of actinides HSE06 missed the measured gap by 0.3 eV on average.", "The remaining notes are on the crystal's structure and ground state.", "A partly filled 5f shell has several states in r²SCAN, and a calculation can end in one that is up to 0.1 eV per atom above the lowest, with another gap and another ranking of the magnetic orders.", "The ground state's moments on neptunium are the spins alone, without the orbital moments that spin–orbit coupling brings. The real moments on neptunium, and their order, may be quite different, or they may vanish.", "r²SCAN puts the filled 5f levels of neptunium too high and the empty ones too low, so the real gap may be much wider than r²SCAN's.", "With spin–orbit coupling a gap in r²SCAN+rVV10 is usually too narrow, so it needn't be nearer the real one than the gap without.", "r²SCAN+rVV10 can choose the wrong magnetic order, or give one to a crystal that really has none."], "caution": "Some of these results are doubtful; see the notes after them.", "values": {"refractive_index_at_long_wavelengths": 2.91, "electronic_permittivity": 8.45, "refractive_index_at_589_nm": 3.31, "refractive_index_at_589_nm_by_polarisation": {"perpendicular to the ab plane": 3.04, "along b": 3.44, "along a": 3.44}, "birefringence_at_long_wavelengths": 0.257, "birefringence_at_589_nm": 0.398, "abbe_number": null, "onset_of_direct_absorption_at_1_per_μm_eV": 2.34, "onset_above_band_gap_eV": 0.34, "onset_of_direct_absorption_at_10_per_μm_eV": 3.02, "direct_absorption_at_589_nm_per_μm": 0.12, "efficiency_of_an_ideal_solar_cell_0.5_μm_thick_by_direct_absorption_percent": 14.7}, "structure": {"cell": {"a": 7.189, "b": 12.453, "c": 7.322, "beta": 109.08}, "sites": [["Na", "2a", 0, 0, 0], ["Na", "4g", 0, 0.3313, 0], ["Np", "2d", 0, 0.5, 0.5], ["Sb", "4h", 0, 0.1667, 0.5], ["Se", "4i", 0.2412, 0, 0.7388], ["Se", "8j", 0.2479, 0.3306, 0.7368]], "relaxed_in": "r²SCAN+rVV10", "starting_structure": "a calculated one from the Alexandria database"}, "ground_state": {"method": "r²SCAN+rVV10", "program": "dft", "energy_above_hull_meV_per_atom": 16, "magnetic_order": "antiferromagnetic", "kind_of_order_is_decided_in_this_method": false}, "notes_on_the_results": {"notes": ["Every transition is moved up by 0.79 eV, which makes the least direct gap 2.02 eV, as in HSE06. The band gap in HSE06 is 1.99 eV, and without phonons nothing is absorbed between the two.", "The transition across r²SCAN+rVV10's least direct gap is forbidden or nearly so: its Kane energy 2|p|²/m is under 0.01 eV. The first transition at that point whose mean Kane energy is 1 eV or more lies 1.16 eV higher.", "Direct absorption that is under 1 per μm, but can still matter in a thick piece, begins at the least direct gap of 2.02 eV.", "Some polarisation reaches 1 per μm at 2.21 eV, and at 2.35 eV all of them do, a spread of 0.14 eV. The first polarisation lies nearly perpendicular to the ab plane and the last at 33° from b, 90° apart. In between, the strongest absorption falls back to 0.97 per μm, at 2.31 eV.", "Up to 9 eV, the mean ε₂, smoothed by 0.1 eV, has peaks of 19 at 4.5 eV and 6.0 at 7.9 eV.", "Light of 589 nm lies above the direct gap, so the index there is the real part of a complex one, which we haven't tested and which can change fast with the wavelength. The mean index rises by 0.5017 from 656 to 486 nm, for an Abbe number of 4.6, which doesn't count, since the crystal absorbs at or near those wavelengths.", "Sunlight (AM1.5G) offers 14.7 mA/cm² above the band gap of 1.99 eV, of which a film 500 nm thick on a mirror, with no reflection at its front, absorbs 9.5. With only the radiative loss of a perfect absorber with that gap, a film's efficiency would be 14.7%.", "The remaining notes are on the crystal's structure and ground state.", "The ground state's band edges weren't searched for again with spin–orbit coupling, so its gap with that may be too wide.", "Its orders lie further apart than couplings of spins could put them, mostly by their fillings of the 5f orbitals, so the order is in doubt."]}, "run_times": {"this_property": ["HSE06 single point with band energies, 2 runs (24 atoms, 12 k-points, bands at 9 k-points, spin-polarised): 13 to 17 min each on 32 vCPUs (Intel Xeon).", "PBEsol+U single point, 2 runs (24 atoms, 4 k-points, spin-polarised): 46 s to 14 min each on 4 vCPUs (Intel Xeon).", "PBEsol+U search for the lowest filling of the orbitals (24 atoms, 4 k-points, spin-polarised, light settings): 16 min on 4 vCPUs (Intel Xeon).", "r²SCAN+rVV10 single point with independent-particle optics (24 atoms, 72 k-points, 136 empty bands, k·p interpolation between the k-points, spin-polarised): 53 min on 32 vCPUs (Intel Xeon).", "r²SCAN+rVV10 single point with independent-particle optics (24 atoms, 72 k-points, 1 k-point for the optics, 60 empty bands, spin-polarised): 34 min on 16 vCPUs (Intel Xeon).", "Together these used 56 vCPU-hours."]}}